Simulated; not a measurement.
{"formula": "NaLiSnSe2", "space_group": "C2/m", "property": "refractive index and optical absorption", "method": {"name": "r²SCAN+rVV10 by independent particles, moved to HSE06's gap, without excitons, local fields, phonons or spin–orbit coupling", "program": "dft", "known_error": "In our tests on 54 crystals with direct gaps over 1.2 eV, it missed the refractive index measured below the gap by 3% on average, while Abbe numbers were about a quarter too high, and absorption near the edge was often only half the measured."}, "notes": ["Local fields would lower the index and the absorption most for light polarised perpendicular to its layers. In our tests on four layered semiconductors, that index less the one within the layers was 0.2 to 0.6 too high, so a large birefringence may be half the real one, and a small one many times too small or of the wrong sign.", "The onsets share the error of HSE06's gap. In our tests on 150 semiconductors to which it gave 1 to 4 eV, HSE06 missed the measured gap by 0.3 eV on average, and was up to about 1 eV too narrow in ionic ones.", "Coordinates of k are in the reciprocal axes of the conventional cell.", "The remaining notes are on the crystal's structure and ground state.", "The gap in r²SCAN+rVV10 is typically 20 to 30% too narrow, by our tests."], "caution": "Some of these results are doubtful; see the notes after them.", "structure": {"cell": {"a": 15.274, "b": 4.082, "c": 8.294, "beta": 99.34}, "sites": [["Na", "4i", 0.18, 0, 0.2837], ["Li", "4i", 0.198, 0, 0.9181], ["Sn", "4i", 0.4492, 0, 0.2881], ["Se", "4i", 0.154, 0, 0.6162], ["Se", "4i", 0.3665, 0, 0.9755]], "relaxed_in": "r²SCAN+rVV10", "starting_structure": "a calculated one from the Alexandria database"}, "values": {"refractive_index_at_long_wavelengths": 2.52, "electronic_permittivity": 6.37, "refractive_index_at_589_nm": 2.87, "refractive_index_at_589_nm_by_polarisation": {"at 4° from a": 2.78, "along b": 2.8, "nearly perpendicular to the ab plane": 3.03}, "birefringence_at_long_wavelengths": 0.17, "birefringence_at_589_nm": 0.252, "abbe_number": null, "onset_of_direct_absorption_at_1_per_μm_eV": 1.93, "onset_above_band_gap_eV": 0.12, "onset_of_direct_absorption_at_10_per_μm_eV": 2.71, "direct_absorption_at_589_nm_per_μm": 1.6, "efficiency_of_an_ideal_solar_cell_0.5_μm_thick_by_direct_absorption_percent": 22.0}, "ground_state": {"method": "r²SCAN+rVV10", "program": "dft", "energy_above_hull_meV_per_atom": 67, "magnetic_order": "none"}, "notes_on_the_results": {"notes": ["Every transition is moved up by 0.29 eV, which makes the least direct gap 1.82 eV, as in HSE06. That is also its band gap, to within 0.02 eV.", "The transition across r²SCAN+rVV10's least direct gap, at the zone-boundary point k = (1, 0, 0), is allowed: its Kane energy 2|p|²/m is 1.30 eV, as a mean over polarisations.", "Some polarisation reaches 1 per μm at 1.84 eV, and at 2.31 eV all of them do, a spread of 0.48 eV. The first polarisation lies along a and the last along b, 90° apart.", "Up to 9 eV, the mean ε₂, smoothed by 0.1 eV, has peaks of 8.1 at 3.8 eV and 9.4 at 4.9 eV.", "Light of 589 nm lies above the direct gap, so the index there is the real part of a complex one, which we haven't tested and which can change fast with the wavelength. The mean index rises by 0.2881 from 656 to 486 nm, for an Abbe number of 6.5, which doesn't count, since the crystal absorbs at or near those wavelengths.", "Sunlight (AM1.5G) offers 19.4 mA/cm² above the band gap of 1.81 eV, of which a film 500 nm thick on a mirror, with no reflection at its front, absorbs 15.9. With only the radiative loss of a perfect absorber with that gap, a film's efficiency would be 22.0%."]}, "run_times": {"this_property": ["HSE06 single point with band energies (10 atoms, 36 k-points, bands at 6 k-points): 14 s on 16 vCPUs (Intel Xeon).", "r²SCAN+rVV10 single point with independent-particle optics (10 atoms, 80 k-points, 40-point k-mesh for the optics, 105 bands, k·p interpolation between the k-points): 71 s on 4 vCPUs (Intel Xeon).", "r²SCAN+rVV10 single point with independent-particle optics (10 atoms, 80 k-points, 1 k-point for the optics, 19 empty bands): 43 s on 4 vCPUs (Intel Xeon).", "Together these used 11 vCPU-minutes."]}}